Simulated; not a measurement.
{"formula": "YIrGa", "space_group": "Pnma", "property": "relaxed structure and formation energy", "method": {"name": "r²SCAN", "program": "our DFT code", "known_error": "On alloys and other crystals with few anions or none in our tests, it missed measured formation enthalpies by 0.05 eV per atom and volumes by 1.5% on average. Its competing phases and elements may have used any of our builds. Put on one zero, their energies agreed within 0.13 meV per atom in nine of ten, but about one magnetic run in fifty ended in another state."}, "notes": ["A learned potential took the relaxation's first steps, and DFT finished it. No distortion of lower symmetry was looked for, except any that an order of spins or orbitals brings, so the crystal may be unstable against one.", "The values with spin–orbit coupling rest on a further run, with no atom moved. All the others leave it out. In our tests on six compounds, our DFT code and VASP differed by 0.01 eV per atom on average in the coupling's effect on the formation energy.", "The hull is built from a list of measured and predicted phases of these elements, in the same method. Most of those were relaxed by a learned potential and then loosely by DFT, which in a few left the potential's cell as it was.", "In our tests the cohesive energies of 22 transition metals missed by 0.4 eV per atom on average, and a compound carries its elements' errors in proportion.", "The states at the Fermi level are averaged over about 0.1 eV.", "A crystal with this formula and space group has been made, but this one began from another, predicted structure, and needn't have the same arrangement of atoms.", "The formation energy is relative to hcp Y (ferromagnetic in r²SCAN, unlike the real metal; the moments lower that metal by about 40 meV per Y atom), fcc Ir and α-Ga."], "values": {"formation_energy_eV_per_atom": -0.934, "energy_above_hull_meV_per_atom": 10, "cohesive_energy_eV_per_atom": 5.63, "band_gap_eV": 0.0, "states_at_fermi_level_per_eV_per_atom": 0.67, "unenhanced_sommerfeld_coefficient_mJ_per_K2_per_mol_of_atoms": 1.58, "density_g_per_cm3": 10.24, "volume_Å3_per_atom": 18.96, "magnetic_order": "none", "formation_energy_with_spin_orbit_eV_per_atom": -0.924, "band_gap_with_spin_orbit_eV": 0.0, "states_at_fermi_level_with_spin_orbit_per_eV_per_atom": 0.71, "dimensions_of_bonding": 3, "is_polar": false, "nearest_neighbours_Å": {"Ir–Ga": 2.56, "Y–Ir": 2.95}, "neighbours": {"Y": "6 Ir (4 at 2.95 to 3.04 and 2 at 3.40 Å), 6 Ga at 3.03 to 3.28 Å and 4 Y (2 at 3.60 and 2 at 3.61 Å)", "Ir": "4 Ga (2 at 2.56, 1 at 2.57 and 1 at 2.58 Å), 6 Y (4 at 2.95 to 3.04 and 2 at 3.40 Å) and 2 Ir at 3.38 Å", "Ga": "4 Ir (2 at 2.56, 1 at 2.57 and 1 at 2.58 Å) and 6 Y at 3.03 to 3.28 Å"}, "shortest_distances_of_other_pairs_Å": {"Ga–Ga": 3.85}, "lowest_mixture_of_other_formulas": [{"formula": "Y6Ir5Ga7", "space_group": "P6_3/mcm", "share_of_atoms": 0.75, "formation_energy_eV_per_atom": -0.924, "structure_is_by_analogy": true}, {"formula": "Y2Ir3Ga", "space_group": "R-3m", "share_of_atoms": 0.25, "formation_energy_eV_per_atom": -0.897, "structure_is_by_analogy": true}], "energy_above_that_mixture_meV_per_atom": -16}, "structure": {"cell": {"a": 7.02, "b": 4.435, "c": 7.309}, "sites": [["Y", "4c", 0.0108, 0.25, 0.1935], ["Ir", "4c", 0.3322, 0.25, 0.9335], ["Ga", "4c", 0.1961, 0.25, 0.6051]], "relaxed_in": "r²SCAN", "before_relaxation": {"source": "a calculated one from the Open Quantum Materials Database", "space_group": "Pnma", "cell": {"a": 6.963, "b": 4.437, "c": 7.466}, "sites": [["Y", "4c", 0.0047, 0.25, 0.1932], ["Ir", "4c", 0.3231, 0.25, 0.9321], ["Ga", "4c", 0.1957, 0.25, 0.6044]]}}, "notes_on_the_results": {"notes": ["The crystal lies 10 meV per atom above another structure of this formula, one from the Materials Project in space group Pnma too but with its atoms arranged differently. That structure has a formation energy of −0.944 eV per atom and 18.9 Å³ per atom, and is listed with 12 atoms in its primitive cell. On its own mesh of k-points, that structure's gap is zero in r²SCAN.", "No lower state came from starting with parallel or opposed spins."]}, "run_times": {"relaxation_and_ground_state": ["The learned potential PET-MAD, first guess at the structure, which DFT may not use (12 atoms): 11 s on 4 vCPUs (AMD EPYC).", "Our DFT code, r²SCAN single point, 8 runs (12 atoms): from 10 s (144 k-points, light settings) to 43 s (144 k-points, spin-polarised, light settings) on 4 vCPUs, summing to 3.4 min.", "Our DFT code, r²SCAN single point, 4 runs: from 7 s (12 atoms, 400 k-points) to 25 s (24 atoms, 72 k-points, spin-polarised, light settings) on 16 vCPUs (AMD EPYC), summing to 59 s.", "Our DFT code, r²SCAN relaxation (12 atoms, 200 k-points, 6 steps): 14 s on 16 vCPUs (AMD EPYC).", "Our DFT code, r²SCAN single point with band energies (12 atoms, 192 k-points, bands at 198 k-points): 12 s on 16 vCPUs (AMD EPYC).", "Our DFT code, r²SCAN single point with density of states (12 atoms, 108 k-points, 864-point k-mesh for the density of states): 15 s on 16 vCPUs (AMD EPYC).", "Our DFT code, r²SCAN+SOC single point with density of states (12 atoms, 108 k-points, 864-point k-mesh for the density of states): 40 s on 16 vCPUs (AMD EPYC).", "Together these used 51 vCPU-minutes."]}}